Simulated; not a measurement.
{"formula": "Ba2TmInSe5", "space_group": "Cmc2_1", "property": "surface energy and band edges", "of": {"face": "(0 2 1)", "terminations": ["half a plane of Se, with Se at 0.63 Å beneath it as cut", "half a plane of Se, with Se at 0.22 Å beneath it as cut"]}, "method": {"name": "r²SCAN+rVV10 on a slab", "program": "our DFT code"}, "notes": ["The cut leaves half of one plane on each side, and a face that ends in a whole plane can have very different values.", "The cut breaks 10.1 Ba–Se (3.30 to 3.80 Å), 2.9 In–Se (2.70 Å) and 2.9 Tm–Se (3.02 Å) bonds per nm², for the two new faces together.", "The slab's two sides differ, so its energy and stress are their means, and any pair of numbers is in the order of the terminations.", "The slab is bare and stoichiometric. A learned potential (PET-OMat) chose its cut.", "The remaining notes are on the crystal's structure and ground state.", "Tm is calculated as trivalent, with its 4f electrons held in the core, so their moment and levels are left out. Its PAW file is pslibrary's, regenerated with an added f projector that was set by agreement with VASP.", "Tm's empty 4f level may really lie below the conduction band, and narrow the gap.", "The gap in r²SCAN+rVV10 is typically 20 to 30% too narrow, by our tests."], "caution": "Some of these results are doubtful; see the notes after them.", "values": {"mean_surface_energy_J_per_m2": null, "ionisation_energy_eV": null, "electron_affinity_eV": null}, "structure": {"cell": {"a": 4.24, "b": 18.746, "c": 13.303}, "sites": [["Ba", "4a", 0, 0.1178, 0], ["Ba", "4a", 0, 0.1334, 0.3689], ["Tm", "4a", 0, 0.2108, 0.6641], ["In", "4a", 0, 0.4478, 0.2445], ["Se", "4a", 0, 0.0515, 0.6304], ["Se", "4a", 0, 0.2911, 0.0268], ["Se", "4a", 0, 0.3119, 0.3108], ["Se", "4a", 0, 0.3551, 0.6816], ["Se", "4a", 0, 0.495, 0.9158]], "relaxed_in": "r²SCAN+rVV10", "starting_structure": "a calculated one from the Open Quantum Materials Database", "slab": {"atoms": 54, "thickness_A": 23.0, "surface_cell": {"a": 4.24, "b": 16.41, "gamma": 82.6}}}, "ground_state": {"method": "r²SCAN+rVV10", "program": "our DFT code", "energy_above_hull_meV_per_atom": 0, "magnetic_order_without_4f_moments": "none"}, "notes_on_the_results": {"notes": ["As cut, the slab has an electric field inside, from a polar cut or from charge that passes between its sides, and it wasn't relaxed. Another termination of this face needn't have one. Such a field tilts a slab's levels, and makes its energy depend on its thickness. So its figures are unreliable, and none is given as a value."], "on_the_method": {"known_error": "None applies, since it gives no value."}}, "run_times": {"this_property": ["The learned potential PET-OMat, first guess at the structure, which DFT may not use (18 atoms): 10 s on 4 vCPUs (Intel Xeon).", "The learned potential PET-OMat, screening and relaxations of candidate slabs, 4 runs (at most 128 atoms): from 54 s (1 face) to 5.9 min (14 faces) on 16 vCPUs, summing to 9.8 min.", "Our DFT code, r²SCAN+rVV10 relaxation in a fixed cell, 4 runs (cell with vacuum): from 39 s (36 atoms, 8 k-points, 6 steps) to 6.2 min (144 atoms, 2 k-points, 7 steps) on 16 vCPUs, summing to 11 min.", "Our DFT code, r²SCAN+rVV10 single point, 11 runs: from 27 s (36 atoms, 10 k-points, cell with vacuum) to 4.7 min (36 atoms, 78 k-points, cell with vacuum) on 16 vCPUs, summing to 21 min.", "Our DFT code, r²SCAN+rVV10 single point, 5 runs: from 28 s (18 atoms, 30 k-points) to 76 s (36 atoms, 3 k-points, cell with vacuum) on 4 vCPUs, summing to 3.7 min.", "Our DFT code, r²SCAN+rVV10 single point with band energies, 2 runs (cell with vacuum): 2.3 min (54 atoms, 10 k-points, bands at 21 k-points) and 13 min (144 atoms, 4 k-points, bands at 9 k-points) on 16 vCPUs (AMD EPYC).", "Our DFT code, r²SCAN+rVV10 single point with band energies, 2 runs (18 atoms, 20 k-points, bands at 1 k-point): 20 to 21 s each on 4 vCPUs (AMD EPYC).", "Our DFT code, HSE06 single point, 2 runs: 1.7 min (18 atoms, 20 k-points) and 33 min (90 atoms, 1 k-point, cell with vacuum) on 32 vCPUs (Intel Xeon).", "Our DFT code, HSE06 single point (36 atoms, 3 k-points, cell with vacuum): 12 min on 16 vCPUs (AMD EPYC).", "Together these used 37 vCPU-hours.", "These runs were for 4 cuts of its faces together."]}}